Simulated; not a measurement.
{"formula": "Ca2ScZn3", "space_group": "Cmmm", "property": "electric field gradients and quadrupole couplings", "method": {"name": "r²SCAN", "program": "dft", "known_error": "In our tests on 74 crystals, 83 quadrupole couplings of various elements lay typically 10% from the measured ones, and within 25% four times in five, though small ones can be far off."}, "notes": ["The gradients are for atoms at rest. Vzz is the tensor's principal value of largest size. A coupling is the size of eQVzz/h, for the isotope's tabulated quadrupole moment Q (Stone, IAEA, INDC(NDS)-0833, 2021). A site's number counts its element's sites in the structure's order."], "values": {"sites": {"Ca1": {"Vzz_1e21_V_per_m2": -0.51, "asymmetry": 0.7, "isotope": "43Ca", "quadrupole_coupling_size_MHz": 0.508, "highest_NQR_line_MHz": 0.103}, "Ca2": {"Vzz_1e21_V_per_m2": 1.46, "asymmetry": 0.06, "isotope": "43Ca", "quadrupole_coupling_size_MHz": 1.44, "highest_NQR_line_MHz": 0.309}, "Ca3": {"Vzz_1e21_V_per_m2": -1.62, "asymmetry": 0.14, "isotope": "43Ca", "quadrupole_coupling_size_MHz": 1.6, "highest_NQR_line_MHz": 0.342}, "Sc": {"Vzz_1e21_V_per_m2": 1.41, "asymmetry": 0.3, "Vzz_axis": "along c", "isotope": "45Sc", "quadrupole_coupling_size_MHz": 7.51, "highest_NQR_line_MHz": 1.59}, "Zn1": {"Vzz_1e21_V_per_m2": 2.65, "asymmetry": 0.39, "isotope": "67Zn", "quadrupole_coupling_size_MHz": 7.81, "highest_NQR_line_MHz": 2.28}, "Zn2": {"Vzz_1e21_V_per_m2": 1.59, "asymmetry": 0.35, "isotope": "67Zn", "quadrupole_coupling_size_MHz": 4.68, "highest_NQR_line_MHz": 1.37}}}, "structure": {"cell": {"a": 4.989, "b": 15.065, "c": 7.059}, "sites": [["Ca", "2a", 0, 0, 0], ["Ca", "2d", 0, 0, 0.5], ["Ca", "4i", 0, 0.3351, 0], ["Sc", "4j", 0, 0.3338, 0.5], ["Zn", "4l", 0, 0.5, 0.2752], ["Zn", "8n", 0, 0.1747, 0.2876]], "relaxed_in": "r²SCAN", "starting_structure": "a calculated one from the Alexandria database"}, "ground_state": {"method": "r²SCAN", "program": "dft", "energy_above_hull_meV_per_atom": 33, "magnetic_order": "none"}, "notes_on_the_results": {"notes": ["At Ca1, Ca2, Ca3, Zn1 and Zn2, a coarser mesh of k-points may change the gradient by up to a quarter, or by 0.04 × 10²¹ V/m² where it is small."]}, "run_times": {"this_property": ["r²SCAN single point with electric field gradients (12 atoms, 756 k-points): 19 s on 16 vCPUs (AMD EPYC).", "r²SCAN single point with electric field gradients (12 atoms, 320 k-points): 34 s on 4 vCPUs (AMD EPYC).", "Together these used 7.3 vCPU-minutes."]}}